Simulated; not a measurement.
{"formula": "Mn2FeAl", "space_group": "Pmm2", "property": "relaxed structure and formation energy", "method": {"name": "r²SCAN", "program": "dft", "known_error": "On magnetic metals in our tests, it missed measured formation enthalpies by 0.08 eV per atom and volumes by 2% on average. Its competing phases and elements may have used any of our builds. Put on one zero, their energies agreed within 0.13 meV per atom in nine of ten, but about one magnetic run in fifty ended in another state."}, "notes": ["A learned potential took the relaxation's first steps, and DFT finished it. No distortion of lower symmetry was looked for, except any that an order of spins or orbitals brings, so the crystal may be unstable against one.", "The hull is built from a list of measured and predicted phases of these elements, in the same method. Most of those were relaxed by a learned potential and then loosely by DFT, which in a few left the potential's cell as it was.", "In our tests the cohesive energies of 22 transition metals missed by 0.4 eV per atom on average, and a compound carries its elements' errors in proportion.", "The states at the Fermi level are averaged over about 0.1 eV.", "A label such as Mn1 counts that element's sites, in the structure's order.", "The formation energy is relative to antiferromagnetic δ-Mn (lower in r²SCAN than its usual form), ferromagnetic bcc Fe and fcc Al.", "r²SCAN puts the magnetic metals Cr, Fe and Co too low in energy beside many of their compounds, so one that has been made can seem unstable, most of all where that element is among its competing phases. In our tests, the formation energies of CoSb, Co₂P, Zr₂Co, HfCo₂, FeGe, FeSi and Cr₃Si lay about 0.1 to 0.2 eV per atom above measured ones, but those of Pt's alloys with Cr or Fe (CrPt₃, FePt, FePt₃ and Fe₃Pt) lay about as far below.", "r²SCAN can give a metal moments that are too large, or that the real one lacks, and can choose the wrong order.", "r²SCAN's large moments on Mn made several metals' volumes over 5% too large in our tests."], "values": {"formation_energy_eV_per_atom": -0.144, "energy_above_hull_meV_per_atom": 42, "cohesive_energy_eV_per_atom": 3.82, "band_gap_eV": 0.0, "states_at_fermi_level_per_eV_per_atom": 0.53, "unenhanced_sommerfeld_coefficient_mJ_per_K2_per_mol_of_atoms": 1.25, "density_g_per_cm3": 6.03, "volume_Å3_per_atom": 13.27, "magnetic_order": "antiferromagnetic", "kind_of_order_is_decided_in_this_method": true, "net_moment_μB_per_formula_unit": 0.0, "dimensions_of_bonding": 3, "is_polar": true, "nearest_neighbours_Å": {"Fe–Al": 2.52, "Mn–Mn": 2.58}, "neighbours": {"Mn1": "6 Mn (4 at 2.58 and 2 at 2.90 Å), 4 Al at 2.68 Å and 2 Fe at 2.77 Å", "Mn2": "6 Mn (4 at 2.58 and 2 at 2.90 Å), 4 Fe at 2.62 Å and 2 Al at 2.65 and 2.88 Å", "Fe": "4 Al at 2.52 Å, 6 Mn (4 at 2.62 and 2 at 2.77 Å) and 2 Fe at 2.90 Å", "Al": "4 Fe at 2.52 Å, 6 Mn (1 at 2.65, 4 at 2.68 and 1 at 2.88 Å) and 2 Al at 2.90 Å"}, "lowest_mixture_of_other_formulas": [{"formula": "Mn3Al", "space_group": "I4/mmm", "share_of_atoms": 0.667, "formation_energy_eV_per_atom": -0.186, "structure_is_from": "our own calculations"}, {"formula": "Fe3Al", "space_group": "R-3m", "share_of_atoms": 0.333, "formation_energy_eV_per_atom": -0.188, "structure_is_from": "our own calculations"}], "energy_above_that_mixture_meV_per_atom": 42}, "structure": {"cell": {"a": 2.898, "b": 3.309, "c": 5.533}, "sites": [["Mn", "1a", 0, 0, 0], ["Mn", "1d", 0.5, 0.5, 0.2423], ["Fe", "1a", 0, 0, 0.5], ["Al", "1d", 0.5, 0.5, 0.7217]], "relaxed_in": "r²SCAN", "before_relaxation": {"source": "a calculated one from the Alexandria database", "space_group": "Pmm2", "cell": {"a": 2.601, "b": 3.591, "c": 5.184}, "sites": [["Mn", "1a", 0, 0, 0], ["Mn", "1d", 0.5, 0.5, 0.2347], ["Fe", "1a", 0, 0, 0.4915], ["Al", "1d", 0.5, 0.5, 0.7325]]}}, "notes_on_the_results": {"notes": ["Another structure of this formula, one built by analogy with a form of Co₂FeAl, in space group Fm-3m, lies 16 meV per atom above the crystal."]}, "run_times": {"relaxation_and_ground_state": ["The learned potential PET-OMat, first guess at the structure, which DFT may not use (4 atoms): 9 s on 4 vCPUs (Intel Xeon).", "r²SCAN single point, 26 runs (spin-polarised): from 8 s (4 atoms, 180 k-points) to 25 s (8 atoms, 392 k-points, light settings) on 4 vCPUs, summing to 6.0 min.", "r²SCAN single point, 16 runs (8 atoms, spin-polarised): from 5 s (400 k-points, light settings) to 17 s (780 k-points) on 16 vCPUs, summing to 2.5 min.", "r²SCAN relaxation, 8 runs (spin-polarised): from 11 s (4 atoms, 756 k-points, 7 steps) to 37 s (4 atoms, 3,900 k-points, 6 steps) on 16 vCPUs (AMD EPYC), summing to 2.5 min.", "r²SCAN single point with band energies (8 atoms, 792 k-points, bands at 328 k-points, spin-polarised): 19 s on 16 vCPUs (AMD EPYC).", "Together these used 1.8 vCPU-hours."]}}